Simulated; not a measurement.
{"formula": "YBiO2Br2", "space_group": "P4mm", "property": "band gap", "method": {"name": "HSE06, without phonons or spin–orbit coupling, but for the values that name the coupling", "program": "dft", "known_error": "In our tests on 56 compounds of Tl, Pb or Bi, HSE06 without spin–orbit coupling missed the measured gap by 0.5 eV on average, and was usually too wide."}, "notes": ["The change that spin–orbit coupling makes to the gap is from HSE06 made self-consistent with it.", "In our tests on 16 gaps under 4 eV, HSE06 with the coupling was 0.2 eV narrower than measured on average, and it can be 1 eV narrower in an ionic crystal."], "caution": "The crystal's structure or ground state is in some doubt; see the notes after the results.", "structure": {"cell": {"a": 3.877, "c": 8.125}, "sites": [["Y", "1a", 0, 0, 0], ["Bi", "1b", 0.5, 0.5, 0.2921], ["O", "2c", 0.5, 0, 0.1398], ["Br", "1a", 0, 0, 0.4929], ["Br", "1b", 0.5, 0.5, 0.81]], "relaxed_in": "r²SCAN+rVV10", "starting_structure": "a calculated one from the Open Quantum Materials Database"}, "values": {"band_gap_eV": 3.44, "gap_type": "indirect", "valence_top_at": "R", "conduction_bottom_at": "Z", "least_direct_gap_eV": 3.79, "least_direct_gap_at": "Z", "band_gap_with_spin_orbit_eV": 3.0, "least_direct_gap_with_spin_orbit_eV": 3.31}, "ground_state": {"method": "r²SCAN+rVV10", "program": "dft", "energy_above_hull_meV_per_atom": 18, "band_gap_eV": 2.91, "band_gap_with_spin_orbit_eV": 2.48, "magnetic_order": "none"}, "notes_on_the_results": {"notes": ["The remaining notes are on the crystal's structure and ground state.", "The crystal lies 18 meV per atom above another structure of this formula, one from our own calculations in space group P2_1/m."]}, "run_times": {"this_property": ["HSE06 single point with band energies, 2 runs (6 atoms): 6 s (36 k-points, bands at 3 k-points) and 16 s (72 k-points, bands at 4 k-points) on 16 vCPUs (Intel Xeon).", "HSE06+SOC single point with band energies (6 atoms, 36 k-points, bands at 3 k-points): 59 s on 16 vCPUs (Intel Xeon).", "Together these used 22 vCPU-minutes."]}}